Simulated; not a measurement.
{"formula": "RbCeHgTe3", "space_group": "Cmcm", "property": "Bader charges", "method": {"name": "r²SCAN+rVV10, with Bader's analysis of the density", "program": "our DFT code", "known_error": "In our tests on over 100 crystals, our DFT code's and VASP's mean charges of an element differed by 0.01 e in the median, and by about 0.3 e at most, in perchlorates, where our DFT code's match a calculation with all the electrons."}, "notes": ["Sites are numbered by element in the order of the structure's list, and are given only where an element's atoms differ by 0.05 e or more.", "A Bader charge is not an oxidation state: in a salt it's usually smaller, and in an alloy it also counts how the atoms share the space.", "Our own script averages the atoms' charges, and gives any maximum of the density on a bond between two like atoms of a non-metal or metalloid to those atoms.", "The values leave out spin–orbit coupling.", "The remaining notes are on the crystal's structure and ground state.", "r²SCAN leaves the 4f electron of trivalent Ce at the Fermi level, which can make an insulator a metal. A partly filled 4f shell has several states in r²SCAN, and a calculation can end in one that is up to 0.1 eV per atom above the lowest.", "Beside the open 4f shell of trivalent Ce, Eu or Yb, the gap in r²SCAN+rVV10 usually opens at the 4f levels, and was 4 to 8 times too narrow in our tests on five oxides.", "r²SCAN+rVV10 can choose the wrong magnetic order, or give one to a crystal that really has none."], "values": {"mean_charges_e": {"Rb": 0.8, "Ce": 1.7, "Hg": 0.01, "Te": -0.84}, "charges_of_unlike_sites_e": {"Te1": -0.78, "Te2": -0.87}, "mean_basin_volumes_Å3": {"Rb": 29.3, "Ce": 22.5, "Hg": 27.3, "Te": 46.6}}, "structure": {"cell": {"a": 4.592, "b": 15.905, "c": 11.989}, "sites": [["Rb", "4c", 0, 0.2479, 0.25], ["Ce", "4a", 0, 0, 0], ["Hg", "4c", 0, 0.5405, 0.25], ["Te", "4c", 0, 0.9271, 0.25], ["Te", "8f", 0, 0.3646, 0.5532]], "relaxed_in": "r²SCAN+rVV10", "starting_structure": "a calculated one from the Open Quantum Materials Database"}, "ground_state": {"method": "r²SCAN+rVV10", "program": "our DFT code", "energy_above_hull_meV_per_atom": 0, "magnetic_order": "antiferromagnetic"}, "run_times": {"this_property": ["Our DFT code, r²SCAN+rVV10 single point with Bader charges (24 atoms, 48 k-points, spin-polarised): 6.0 min on 16 vCPUs (Intel Xeon)."]}}